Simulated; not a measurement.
{"formula": "Th5AsS4", "space_group": "Immm", "property": "optical response and colour of a metal", "method": {"name": "r²SCAN", "program": "dft", "known_error": "In our tests on 21 metals, its reflectance near 633 nm missed the measured one by 4 percentage points in the median, but by 19 to 28 in copper, TiN and AuAl₂, and in an earlier test by 38 in VN."}, "notes": ["The spectrum is that of independent particles, without local fields or spin–orbit coupling. The free electrons' damping isn't calculated, but taken as 0.1 eV. The transitions between bands are smeared by 0.1 eV, and their lifetimes, which would smooth peaks and dips, are left out.", "A reflectance is a flat surface's at normal incidence, and the colour is that of its mirror reflection in daylight. They and ε are means over polarisations. The film is free-standing and has that mean ε, and the sunlight is AM1.5G. The sphere is far smaller than the wavelength, and a value for a range is a mean over photon energy. The dip is the lowest clear local minimum from 390 to 750 nm, and its place is only rough.", "The lowest plasmon is taken as the first energy at which ε₁ rises through zero with an ε₂ under 2, or under 5 if that zero is sharp. The strongest peak of energy loss can lie far higher. Over 8 eV ε₁ often grazes zero, so the plasmon can be many eV wide, and another zero could have counted. Its energy hasn't been tested against measurement."], "values": {"unscreened_plasma_energy_of_free_electrons_eV": 5.06, "least_unscreened_plasma_energy_over_polarisations_eV": 4.98, "polarisation_of_plasmon_and_onset": "none, as they are those of the mean ε", "lowest_plasmon_eV": 13.37, "interband_onset_eV": null, "reflectance_percent": {"450 nm": 24, "550 nm": 65, "633 nm": 75, "650 nm": 76}, "permittivity_at_633_nm": {"ε1": -9.0, "ε2": 5.2}, "dip_in_reflectance": {"wavelength_nm": 410, "reflectance_percent": 14}, "interband_ε2": {"0.5 eV": 28, "0.75 eV": 36, "1 eV": 45, "1.25 eV": 19, "1.5 eV": 9.8, "2 eV": 4.6, "3 eV": 2.5, "5 eV": 5.0}, "plasmonic_quality_−ε1/ε2_at_633_nm": 1.7, "colour_CIELAB": {"L*": 83, "a*": -3, "b*": 42, "C*": 42}, "sunlight_absorbed_by_an_opaque_piece_percent": 32, "daylight_through_a_10_nm_film_percent": 62, "width_of_hyperbolic_range_eV": 0.0, "absorption_of_a_small_sphere_in_water_um2_per_um3": {"400 to 700 nm": 41, "700 to 1350 nm": 3.6}, "mean_interband_ε2_from_800_to_2500_nm": 28}, "structure": {"cell": {"a": 4.102, "b": 5.787, "c": 20.378}, "sites": [["Th", "2a", 0, 0, 0], ["Th", "4i", 0, 0, 0.1995], ["Th", "4i", 0, 0, 0.3961], ["As", "2d", 0.5, 0, 0.5], ["S", "4j", 0.5, 0, 0.0998], ["S", "4j", 0.5, 0, 0.2973]], "relaxed_in": "r²SCAN", "starting_structure": "a calculated one from the Alexandria database"}, "ground_state": {"method": "r²SCAN", "program": "dft", "energy_above_hull_meV_per_atom": 9, "magnetic_order": "none"}, "notes_on_the_results": {"notes": ["The free electrons' plasma energy is 5.06 eV (5.2 along a, 5.0 along b and 5.0 along c). The mean ε₁ first rises through zero at 2.74 eV, but with an ε₂ of 3.1 that is too damped to count as a plasmon. With such a loss a zero counts only if its width is under a fifth of its energy, and this one's width is 1.04 eV. The lowest zero that is sharp, or has little loss, is the plasmon at 13.37 eV.", "Up to 8 eV, the mean ε₂ of the transitions between bands has local peaks of 54 at 0.9 eV, 6.9 at 3.6 eV and 9.6 at 6.3 eV. It is already over 1 at 0.3 eV, the lowest energy that is looked at, so no onset is given. A clear window, in which it stays under 1 just above the plasmon, is looked for only where the plasmon lies under 5 eV.", "Between 0.5 and 5 eV, a small sphere of it in water absorbs with its most prominent peak at 2.40 eV, where its cross-section for each volume is 80 μm² per μm³ and ε is −3.2 + 3.0i for the polarisation that absorbs most. The sphere's plasmon needs ε₁ near −3.5 and a small ε₂.", "From 6.78 eV to 7.12 eV, ε₁ is negative for one polarisation and positive for another, and that is the widest of several such stretches. But to count as hyperbolic it has to be larger in size than ε₂ in both, and no such range is 0.05 eV wide. Within that stretch it comes nearest at 6.94 eV, where ε is 0.87 + 8.1i along a, −0.92 + 8.6i along b and 0.76 + 7.6i along c."]}, "run_times": {"this_property": ["r²SCAN single point with independent-particle optics (10 atoms, 288 k-points, 144-point k-mesh for the optics, 180 bands, k·p interpolation between the k-points): 4.1 min on 4 vCPUs (Intel Xeon)."]}}